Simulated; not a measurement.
{"formula": "ScVO4", "space_group": "Cmcm", "property": "point defect", "of": {"defect": "N on O's site", "site": ["O", "8g", 0.24, 0.9752, 0.25]}, "method": {"name": "r²SCAN supercell at one k-point, searched from several starting structures in PBEsol, corrected for its size, and set against HSE06's band edges", "program": "VASP 6.6.1, with our DFT code for the band edges and the permittivity, and pydefect 0.10.1 for the correction", "known_error": "Twenty-four acceptors' levels were 0.26 eV from measured ones on average, and mostly too deep; formation energies were 0.5 eV off for Schottky and Frenkel pairs, nearly all in halides, and a like calculation of neutral oxygen vacancies was 0.8 eV off."}, "notes": ["Charges from +1 to −1 were calculated, in a supercell of 72 atoms whose images lie 9.5 Å apart. There, at one mean-value k-point, away from Γ, VASP relaxed eleven defect structures with PBEsol, and then, with r²SCAN, the best at each charge that the defect held. A relaxation stops, often at its first step in the second functional, once it is predicted to gain under 4 meV more in the first or 8 meV in the second, and that gain is counted. One that runs out of steps may have up to 50 meV left. The size correction (after Kumagai and Oba) uses a static permittivity of 12.6 to 14.8 by axis. Of two sites it is on the one that is lowest at a charge of −1, by 0.12 eV in PBEsol. Its other charges were started only there, and on another site its levels may differ.", "N₂ and O₂ are taken as no richer than at 1000 K and 1 bar, and all else is at 0 K.", "Each charge's spin was chosen at a k-point that splits degenerate levels, and in PBEsol unless another came close there, so a higher one may be the true one. Only the nearest neighbours are listed, so longer bonds may be left out. In such a compound of V, HSE06's gap may be too wide as well as too narrow, and the levels' depths err with it. The edges' error also passes into the formation energies of charged states, and of those with a shallow or localised carrier.", "The remaining notes are on the crystal's structure and ground state.", "In our tests on thirteen oxides of pentavalent V, the gap in r²SCAN was from 13% narrower than the measured one to 30% wider, and more often wider."], "caution": "Some of these results are doubtful; see the notes after them.", "values": {"host_band_gap_eV": 4.63, "stable_charges": [1, 0, -1], "transition_levels": [{"charges": "+1/0", "above_valence_band_eV": 1.2, "below_conduction_band_eV": 3.42}, {"charges": "0/-1", "above_valence_band_eV": 2.2, "below_conduction_band_eV": 2.43}], "formation_energy_with_fermi_level_at_valence_band_top_eV": {"+1": 2.59, "0": 3.8, "-1": 5.99}, "formation_energy_with_fermi_level_in_mid_gap_eV": 3.68, "growth_for_these_energies": {"favours_the_defect": "most", "chemical_potentials_from_elements_at_0_K_eV": {"N": -1.03, "O": -2.33}, "in_equilibrium_with": ["N₂ gas at 1000 K and 1 bar", "solid Sc₂O₃ from the Materials Project", "solid V₅O₉"]}, "unpaired_electrons": {"+1": 2, "0": 1, "-1": 0}, "capture_of_a_carrier": {"charge_before": 0, "captures": "electron", "zero_phonon_line_eV": 2.43, "relaxation_energy_eV": 0.92, "mean_phonon_energy_meV": 71, "huang_rhys_factor": 13.1, "classical_barrier_to_nonradiative_capture_eV": 0.61, "emission_peak_if_radiative_eV": 1.51, "emission_width_at_300_K_eV": 0.64}}, "structure": {"cell": {"a": 5.682, "b": 8.43, "c": 6.518}, "sites": [["Sc", "4a", 0, 0, 0], ["V", "4c", 0, 0.3599, 0.25], ["O", "8f", 0, 0.2449, 0.0433], ["O", "8g", 0.24, 0.9752, 0.25]], "relaxed_in": "r²SCAN", "starting_structure": "a calculated one from the Open Quantum Materials Database"}, "ground_state": {"method": "r²SCAN", "program": "our DFT code", "energy_above_hull_meV_per_atom": 13, "magnetic_order": "none"}, "notes_on_the_results": {"notes": ["Aligned by the mean electrostatic potential, HSE06's valence-band top lies 0.66 eV below r²SCAN's, and its conduction-band bottom 0.56 eV above r²SCAN's, whose gap is 3.41 eV with the supercell's settings. Unless it is said below, a deep level stays put while those edges move, so its depth changes by that edge's shift.", "At a charge of −1, it has 1 V at 1.73 Å and 2 Sc at 2.09 Å, where O had 1 V at 1.77 Å and 2 Sc at 2.14 Å. At a charge of 0, with one unpaired electron and 69% of the atoms' spin on one N, it has 1 V at 1.82 Å and 2 Sc at 2.19 Å, where O had 1 V at 1.77 Å and 2 Sc at 2.14 Å. At a charge of +1, with two unpaired electrons and 64% of the atoms' spin on one N, it has 1 V at 1.90 Å and 2 Sc at 2.40 Å, where O had 1 V at 1.77 Å and 2 Sc at 2.14 Å.", "At a charge of 0 the defect can capture an electron from the conduction-band bottom, which frees 2.43 eV. The atoms then move, by 1.9 amu^½ Å in mass-weighted distance, and give 0.92 eV to phonons, so the emission peaks at 1.51 eV. Of that relaxation, 0.33 eV is the correction for the cell's size, mostly for the ions' polarisation beyond it. The motion and its forces are only those within the cell. By the forces that set off that motion, the phonons' mean energy is 71 meV, and so the Huang–Rhys factor is 13. That makes the band 0.60 eV wide at half its height in the cold, and 0.64 eV at 300 K. The two states' parabolas cross 0.61 eV up, which is the classical barrier to capture without light. Any error in HSE06's gap passes into these energies. Stiff modes rule the phonons' mean energy, so the Huang–Rhys factor is a lower bound. The electron is taken from its band's edge, though by this method it first traps itself in this crystal, by 0.39 eV, which would lower the zero-phonon line by as much. In our tests in GaN, this method's emission peaks were 0.15 to 0.9 eV too low.", "The remaining notes are on the crystal's structure and ground state.", "The crystal lies 13 meV per atom above another structure of this formula, a measured one (COD 4501809) in space group I4_1/amd."]}, "run_times": {"this_property": ["Our DFT code, r²SCAN single point (12 atoms, 60 k-points): 7 s on 4 vCPUs (AMD EPYC).", "Our DFT code, HSE06 single point with band energies (12 atoms, 45 k-points, bands at 5 k-points): 53 s on 16 vCPUs (AMD EPYC).", "Our DFT code, r²SCAN single point with band energies (12 atoms, 180 k-points, bands at 4 k-points): 8 s on 4 vCPUs (AMD EPYC).", "Our DFT code, r²SCAN DFPT Γ-point phonons, permittivity and Born charges with their ground state (12 atoms, 60 k-points, further k-points of its own for the field's response): 19 s on 16 vCPUs (AMD EPYC).", "pydefect, finite-size charge corrections, 12 runs: 2 to 4 s each on 4 vCPUs (AMD EPYC), summing to 28 s.", "Its runs, timed or not, include those on the perfect crystal, and any on an element, but not those behind its hull of competing phases."]}}